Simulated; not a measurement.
{"formula": "Pd3PtSe4", "space_group": "P4_2/m", "property": "plasma frequency and Fermi velocity", "method": {"name": "r²SCAN", "program": "The DFT code and BoltzTraP2 26.3.1", "known_error": "In our tests on 28 metals, its plasma frequencies missed the measured ones by 13% in the median and were mostly too high, most of all in the magnets Fe and FeSn, at 1.7 and 2.6 times the measured."}, "notes": ["BoltzTraP2 interpolated the bands from 255 irreducible k-points. The sums over the Fermi surface are at 300 K, without spin–orbit coupling. The plasma frequency is Drude's, unscreened. All electrons are taken to have one mean free path λ, which isn't calculated. Correlations that make electrons heavier are left out."], "caution": "Some of these results are doubtful; see the notes after them.", "values": {"plasma_frequency_eV": 0.43, "rms_fermi_velocity_1e5_m_per_s": 2.03, "resistivity_times_mean_free_path_1e-16_ohm_m2": 685, "lowest_plasma_frequency_eV": 0.42, "highest_plasma_frequency_eV": 0.44, "resistivity_times_mean_free_path_along_best_axis_1e-16_ohm_m2": 679, "resistivity_times_mean_free_path_along_worst_axis_1e-16_ohm_m2": 698}, "structure": {"cell": {"a": 6.795, "c": 6.972}, "sites": [["Pd", "2e", 0, 0, 0.25], ["Pd", "4j", 0.4668, 0.2583, 0], ["Pt", "2c", 0, 0.5, 0], ["Se", "8k", 0.1918, 0.3093, 0.2284]], "relaxed_in": "r²SCAN", "starting_structure": "a calculated one, made by putting other elements into a structure from the Materials Project or the Crystallography Open Database and relaxing it with the learned potential PET-OMat"}, "ground_state": {"method": "r²SCAN", "program": "dft", "energy_above_hull_meV_per_atom": 1, "magnetic_order": "none"}, "notes_on_the_results": {"notes": ["The plasma frequency is 0.42 eV in the ab plane and 0.44 along c, with a root mean square of 0.43. On their own k-mesh, these sums have 0.034 states per eV and atom at the Fermi level.", "The resistivity times λ is 679 × 10⁻¹⁶ Ω m² in the ab plane and 698 along c, with a harmonic mean of 685.", "In this method it has few carriers, whose number rests on a slight overlap of the bands, so these figures are only rough.", "The remaining notes are on the crystal's structure and ground state.", "The ground state's bands, in r²SCAN, touch or overlap only slightly, and that functional can close a real gap.", "Spin–orbit coupling takes the ground state's density of states at the Fermi level from 0.04 to 0.11 per eV per atom."]}, "run_times": {"this_property": ["r²SCAN single point with band energies, 5 runs (16 atoms, 128 k-points): from 10 s (bands at 42 k-points) to 89 s (bands at 320 k-points) on 16 vCPUs, summing to 3.4 min.", "BoltzTraP2, band interpolation and Boltzmann transport, 3 runs (16 atoms, 6 bands): from 2 s (42 irreducible k-points) to 2 s (255 irreducible k-points) on 4 vCPUs (AMD EPYC), summing to 6 s.", "Together these used 55 vCPU-minutes."]}}